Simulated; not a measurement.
{"formula": "CsLiCeO3", "space_group": "Cmcm", "property": "orbital make-up of the electronic states", "method": {"name": "r²SCAN, with Löwdin's projections of the states", "program": "our DFT code", "known_error": "In our tests on 61 crystals, our DFT code and VASP agreed within 0.05 eV on a centre and 1 point on a share nine times in ten, but another choice of orbitals often changes a share by 10 to 60% of itself, and typically moves a centre by 0.1 eV, or by 0.3 for an early metal's d and 0.7 for a metal's p."}, "notes": ["Our DFT code projects the states on free atoms' orbitals, made orthogonal by Löwdin's method, and our own script averages over energy, so counts and shares are approximate.", "A shell's centre is the mean energy of the middle 80% of its filled states, over all its element's atoms, and its marks are the means around their 10% and 90% points. Its count includes its share of the bonds, so a formally empty shell has one too.", "What a shell has below the lowest energy that is counted, as in the 2s bands of N, O and F, is left out, so its count can be short.", "Energies are from the valence-band top, and states are counted down to −12 eV, or −17 for Cs 5p. A shell may have gaps between its marks, so its centre is a mean and needn't be a level. Weight in a distant band can pull a mark far out, and the centre too.", "The shares of the highest filled and the lowest empty state are means over any states that are degenerate with them. Those within 0.3 eV can differ, since a flatter band nearby can outweigh that state.", "The rest of the states lies in shells that aren't named, such as most elements' outer s, or in no orbital, as between the atoms. Most metals' empty p shells aren't projected on, so their neighbours' counts and shares take in part of that weight.", "The empty d shell of Cs isn't projected on, so the other atoms' shares take in part of that weight.", "The d shell of Ce is wide enough to take in part of the neighbours' states, so its weight in the filled states can be too high.", "These states are calculated without spin–orbit coupling, which would split Ce 4f and Cs 5p.", "The remaining notes are on the crystal's structure and ground state.", "The gap in r²SCAN is typically 20 to 30% too narrow, by our tests."], "structure": {"cell": {"a": 3.591, "b": 13.016, "c": 9.01}, "sites": [["Cs", "4c", 0, 0.2653, 0.25], ["Li", "4c", 0, 0.5425, 0.25], ["Ce", "4a", 0, 0, 0], ["O", "4c", 0, 0.9705, 0.25], ["O", "8f", 0, 0.4001, 0.5534]], "relaxed_in": "r²SCAN", "starting_structure": "a calculated one from the Alexandria database"}, "values": {"filled_shells": {"Cs 5p": {"electrons_per_atom": 5.9, "centre_eV": -7.08, "lower_mark_eV": -7.8, "upper_mark_eV": -6.4}, "Ce 5d": {"electrons_per_atom": 1.5, "centre_eV": -1.98, "lower_mark_eV": -3.0, "upper_mark_eV": -0.9}, "Ce 4f": {"electrons_per_atom": 0.9, "centre_eV": -0.68, "lower_mark_eV": -1.6, "upper_mark_eV": -0.2}, "O 2p": {"electrons_per_atom": 4.9, "centre_eV": -1.17, "lower_mark_eV": -2.3, "upper_mark_eV": -0.3}}, "shares_within_0.3_eV_of_the_valence_band_top_percent": {"O 2p": 80, "Ce 4f": 13, "Ce 5d": 1, "the rest": 7}, "shares_within_0.3_eV_of_the_conduction_band_bottom_percent": {"Ce 4f": 99, "O 2p": 1}, "shares_of_the_highest_filled_state_percent": {"O 2p": 76, "Ce 4f": 16, "the rest": 8}, "shares_of_the_lowest_empty_state_percent": {"Ce 4f": 99, "the rest": 1}}, "ground_state": {"method": "r²SCAN", "program": "our DFT code", "energy_above_hull_meV_per_atom": 0, "magnetic_order": "none"}, "notes_on_the_results": {"notes": ["The highest energy at which Cs 5p holds most of the states is −6.10 eV, and the next band begins 3.20 eV above that."]}, "run_times": {"this_property": ["Our DFT code, r²SCAN single point with density of states (12 atoms, 147 k-points, 1,536-point k-mesh for the density of states): 40 s on 16 vCPUs (Intel Xeon)."]}}